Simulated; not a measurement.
{"series": "Ions by the loss of F from HfCpₙF, in the gas", "what_changes": "the number of Cp ligands, n", "about": "These values are gathered from the members' own records, and the series may have further members that aren't given here. A pair of members is compared in the methods that have both. The methods disagree on it if two put it in opposite orders, each by more than any stated margin, and it's otherwise too close to tell if one is within that margin. Signs are counted likewise. A percentage is null where the mean size is within the margin. Agreement between methods doesn't show that they're right.", "quantities": [{"quantity": "the threshold at 0 K of dissociative attachment, with the electron on what is lost, in eV", "methods_and_checks": ["A threshold is the least energy that an electron has to bring for the parts at rest, with no barrier or resonance calculated, and a negative one means that the step gives out energy. Single points in PySCF, in a triple-zeta basis with diffuse functions (quadruple zeta for CCSD(T)), on ωB97X-D3(BJ) structures, with a shared spin–orbit shift and, unless the value is vertical, zero-point energy. A member may never have been made. Each ion has the lowest form that any start reached. Other isomers weren't searched for, and may lie lower. Thresholds of attachment aren't checked against measurements."], "members": [{"member": "e⁻ + HfF → Hf + F⁻", "note": "One determinant may give only part of the spin–orbit lowering of the free Hf, so thresholds that produce it may be too high.", "ωB97M-V": 3.53, "PBE0-D3(BJ)": 3.53, "r²SCAN-D4": 3.61, "B2GP-PLYP-D3(BJ)": 3.52, "CCSD(T)": 3.59}, {"member": "e⁻ + HfCpF → HfCp + F⁻", "note": "In ωB97M-V, HfCpF is a mixture of spins (⟨S²⟩ is 0.41, against 0.00 for a pure singlet), and no energy is corrected for that. In the reference determinant of CCSD(T), HfCp is a mixture of spins (⟨S²⟩ is 0.97, against 0.75 for a pure doublet), which makes CCSD(T) and B2GP-PLYP-D3(BJ) less sure.", "ωB97M-V": 3.6, "PBE0-D3(BJ)": 3.6, "r²SCAN-D4": 3.74, "B2GP-PLYP-D3(BJ)": 3.6, "CCSD(T)": 3.45}, {"member": "e⁻ + HfCp2F → HfCp2 + F⁻", "note": "The singlet of HfCp2 lies too close to its triplet to be sure of its spin.", "ωB97M-V": 3.55, "PBE0-D3(BJ)": 3.43, "r²SCAN-D4": 3.55, "B2GP-PLYP-D3(BJ)": 3.49}], "agreement": {"margin": 0.05, "all methods": {"on_each_member's_sign": {"agree": 3, "disagree": 0}, "on_each_pair's_order": {"agree": 0, "disagree": 1, "too_close_to_tell": 2}}, "PBE0-D3(BJ) against ωB97M-V": {"on_each_member's_sign": {"agree": 3, "disagree": 0}, "on_each_pair's_order": {"agree": 1, "disagree": 0, "too_close_to_tell": 2}, "mean_difference": -0.04, "mean_absolute_difference_as_percent_of_the_mean_size": 1.1, "mean_absolute_difference_in_changes_between_members_as_percent_of_their_mean_size": null}, "r²SCAN-D4 against ωB97M-V": {"on_each_member's_sign": {"agree": 3, "disagree": 0}, "on_each_pair's_order": {"agree": 1, "disagree": 0, "too_close_to_tell": 2}, "mean_difference": 0.0733, "mean_absolute_difference_as_percent_of_the_mean_size": 2.1, "mean_absolute_difference_in_changes_between_members_as_percent_of_their_mean_size": null}, "B2GP-PLYP-D3(BJ) against ωB97M-V": {"on_each_member's_sign": {"agree": 3, "disagree": 0}, "on_each_pair's_order": {"agree": 1, "disagree": 0, "too_close_to_tell": 2}, "mean_difference": -0.0233, "mean_absolute_difference_as_percent_of_the_mean_size": 0.7, "mean_absolute_difference_in_changes_between_members_as_percent_of_their_mean_size": null}, "CCSD(T) against ωB97M-V": {"on_each_member's_sign": {"agree": 2, "disagree": 0}, "on_each_pair's_order": {"agree": 0, "disagree": 1}, "mean_difference": -0.045, "mean_absolute_difference_as_percent_of_the_mean_size": 2.9, "mean_absolute_difference_in_changes_between_members_as_percent_of_their_mean_size": 300.0}}}, {"quantity": "the threshold at 0 K of dissociative ionisation, in eV", "methods_and_checks": ["A threshold is the least energy that an electron has to bring for the parts at rest, with no barrier or resonance calculated, and a negative one means that the step gives out energy. Single points in PySCF, in a triple-zeta basis with diffuse functions (quadruple zeta for CCSD(T)), on ωB97X-D3(BJ) structures, with a shared spin–orbit shift and, unless the value is vertical, zero-point energy. A member may never have been made. Each ion has the lowest form that any start reached. Other isomers weren't searched for, and may lie lower. The check that follows covers only the members that are marked as within it. On 16 measured thresholds of dissociative ionisation (of halomethanes, three hydrides and three carbonyls), ωB97M-V is off by a mean of 0.25 eV (2.1%), which passes the limit of 3% that was set beforehand, as do its trends."], "members": [{"member": "e⁻ + HfF → Hf⁺ + F + 2 e⁻", "note": "The spin–orbit shift, which is only rough for a transition metal's ions, is 0.19 eV for this value. In ωB97M-V, Hf⁺ is a mixture of spins (⟨S²⟩ is 0.91, against 0.75 for a pure doublet), and no energy is corrected for that. Its own record has more doubts.", "ωB97M-V": 13.32, "PBE0-D3(BJ)": 13.32, "r²SCAN-D4": 13.45, "B2GP-PLYP-D3(BJ)": 13.37, "CCSD(T)": 13.37}, {"member": "e⁻ + HfCpF → HfCp⁺ + F + 2 e⁻", "note": "The methods disagree on the spin of HfCp⁺: the triplet is lower in PBE0-D3(BJ) and r²SCAN-D4, by up to 0.08 eV. The relaxed HfCp⁺ is taken as the singlet in every method. In ωB97M-V, HfCpF is a mixture of spins (⟨S²⟩ is 0.41, against 0.00 for a pure singlet), and no energy is corrected for that. Its own record has more doubts.", "ωB97M-V": 12.9, "PBE0-D3(BJ)": 12.73, "r²SCAN-D4": 12.92, "B2GP-PLYP-D3(BJ)": 12.89, "CCSD(T)": 12.96}, {"member": "e⁻ + HfCp2F → HfCp2⁺ + F + 2 e⁻", "ωB97M-V": 12.11, "PBE0-D3(BJ)": 11.96, "r²SCAN-D4": 12.23, "B2GP-PLYP-D3(BJ)": 12.14}], "agreement": {"margin": 0.05, "all methods": {"on_each_member's_sign": {"agree": 3, "disagree": 0}, "on_each_pair's_order": {"agree": 3, "disagree": 0}}, "PBE0-D3(BJ) against ωB97M-V": {"on_each_member's_sign": {"agree": 3, "disagree": 0}, "on_each_pair's_order": {"agree": 3, "disagree": 0}, "mean_difference": -0.107, "mean_absolute_difference_as_percent_of_the_mean_size": 0.8, "mean_absolute_difference_in_changes_between_members_as_percent_of_their_mean_size": 14.0}, "r²SCAN-D4 against ωB97M-V": {"on_each_member's_sign": {"agree": 3, "disagree": 0}, "on_each_pair's_order": {"agree": 3, "disagree": 0}, "mean_difference": 0.09, "mean_absolute_difference_as_percent_of_the_mean_size": 0.7, "mean_absolute_difference_in_changes_between_members_as_percent_of_their_mean_size": 9.1}, "B2GP-PLYP-D3(BJ) against ωB97M-V": {"on_each_member's_sign": {"agree": 3, "disagree": 0}, "on_each_pair's_order": {"agree": 3, "disagree": 0}, "mean_difference": 0.0233, "mean_absolute_difference_as_percent_of_the_mean_size": 0.2, "mean_absolute_difference_in_changes_between_members_as_percent_of_their_mean_size": 5.0}, "CCSD(T) against ωB97M-V": {"on_each_member's_sign": {"agree": 2, "disagree": 0}, "on_each_pair's_order": {"agree": 1, "disagree": 0}, "mean_difference": 0.055, "mean_absolute_difference_as_percent_of_the_mean_size": 0.4, "mean_absolute_difference_in_changes_between_members_as_percent_of_their_mean_size": 2.4}}}, {"quantity": "the threshold at 0 K of dissociative attachment, with the electron on what remains, in eV", "methods_and_checks": ["A threshold is the least energy that an electron has to bring for the parts at rest, with no barrier or resonance calculated, and a negative one means that the step gives out energy. Single points in PySCF, in a triple-zeta basis with diffuse functions (quadruple zeta for CCSD(T)), on ωB97X-D3(BJ) structures, with a shared spin–orbit shift and, unless the value is vertical, zero-point energy. A member may never have been made. Each ion has the lowest form that any start reached. Other isomers weren't searched for, and may lie lower. Thresholds of attachment aren't checked against measurements."], "members": [{"member": "e⁻ + HfCpF → HfCp⁻ + F", "note": "In ωB97M-V, HfCpF is a mixture of spins (⟨S²⟩ is 0.41, against 0.00 for a pure singlet), and no energy is corrected for that. In the reference determinant of CCSD(T), HfCp⁻ is a mixture of spins (⟨S²⟩ is 2.22, against 2.00 for a pure triplet), which makes CCSD(T) and B2GP-PLYP-D3(BJ) less sure.", "ωB97M-V": 6.7, "PBE0-D3(BJ)": 6.33, "r²SCAN-D4": 6.49, "B2GP-PLYP-D3(BJ)": 6.66, "CCSD(T)": 6.4}, {"member": "e⁻ + HfCp2F → HfCp2⁻ + F", "ωB97M-V": 6.79, "PBE0-D3(BJ)": 6.35, "r²SCAN-D4": 6.46, "B2GP-PLYP-D3(BJ)": 6.65}], "agreement": {"margin": 0.05, "all methods": {"on_each_member's_sign": {"agree": 2, "disagree": 0}, "on_each_pair's_order": {"agree": 0, "disagree": 0, "too_close_to_tell": 1}}, "PBE0-D3(BJ) against ωB97M-V": {"on_each_member's_sign": {"agree": 2, "disagree": 0}, "on_each_pair's_order": {"agree": 0, "disagree": 0, "too_close_to_tell": 1}, "mean_difference": -0.405, "mean_absolute_difference_as_percent_of_the_mean_size": 6.0, "mean_absolute_difference_in_changes_between_members_as_percent_of_their_mean_size": 77.8}, "r²SCAN-D4 against ωB97M-V": {"on_each_member's_sign": {"agree": 2, "disagree": 0}, "on_each_pair's_order": {"agree": 0, "disagree": 0, "too_close_to_tell": 1}, "mean_difference": -0.27, "mean_absolute_difference_as_percent_of_the_mean_size": 4.0, "mean_absolute_difference_in_changes_between_members_as_percent_of_their_mean_size": 133.3}, "B2GP-PLYP-D3(BJ) against ωB97M-V": {"on_each_member's_sign": {"agree": 2, "disagree": 0}, "on_each_pair's_order": {"agree": 0, "disagree": 0, "too_close_to_tell": 1}, "mean_difference": -0.09, "mean_absolute_difference_as_percent_of_the_mean_size": 1.3, "mean_absolute_difference_in_changes_between_members_as_percent_of_their_mean_size": 111.1}}}]}